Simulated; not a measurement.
{"formula": "Sr3SnS4", "space_group": "I4/mmm", "property": "phonon spectrum", "method": {"name": "harmonic phonons by finite displacements in r²SCAN+rVV10", "program": "Our DFT code for the forces and phonopy 4.13 for the dynamical matrices, with our own scripts for the force constants, their interpolation and the sums", "known_error": "In our tests of r²SCAN, 11 of 136 crystals with a measured structure had an imaginary mode, and in 7 crystals whose lowest mode was at 20i to 73i cm⁻¹, VASP's lay within 9 cm⁻¹ of it. Those tests had phonopy's usual interpolation, and not this one, which hasn't been tested against measurement. It's least sure for the softest sound waves, which it can make too stiff or too soft, above all in layers, chains or molecules."}, "notes": ["The force constants are from frozen waves at 4 distinct wavevectors, on a superlattice that is at least 11 Å across.", "The LO–TO splitting is from Born charges and ε∞ found by perturbation theory in our DFT code with r²SCAN.", "The optical frequencies at Γ are without the shift of the longitudinal modes.", "The zone's boundary is listed only where a wave doubles the cell.", "A negative frequency is an imaginary one.", "Wavevectors q are in the reciprocal axes of the conventional cell.", "The values leave out spin–orbit coupling.", "The remaining notes are on the crystal's structure and ground state.", "The gap in r²SCAN+rVV10 is typically 20 to 30% too narrow, by our tests.", "With spin–orbit coupling a gap in r²SCAN+rVV10 is usually too narrow, so it needn't be nearer the real one than the gap without."], "caution": "Some of these results are doubtful; see the notes after them.", "structure": {"cell": {"a": 5.963, "c": 11.948}, "sites": [["Sr", "2a", 0, 0, 0], ["Sr", "4d", 0, 0.5, 0.25], ["Sn", "2b", 0, 0, 0.5], ["S", "4c", 0, 0.5, 0], ["S", "4e", 0, 0, 0.2518]], "relaxed_in": "r²SCAN+rVV10", "starting_structure": "a calculated one from the Alexandria database"}, "values": {"has_imaginary_modes": true, "most_imaginary_frequency_cm-1": -136, "most_imaginary_at": "Γ", "highest_frequency_cm-1": 286, "optical_frequencies_at_gamma_cm-1": [-136, -136, 71, 76, 76, 100, 100, 114, 114, 129, 130, 155, 199, 209, 209, 222, 222, 223, 224, 225, 225], "highest_longitudinal_frequency_at_gamma_cm-1": 286, "frequencies_at_zone_boundary_cm-1": {"q = (0, 0, 1)": [-135, -135, 56, 56, 58, 58, 65, 77, 77, 80, 94, 126, 126, 133, 153, 209, 209, 216, 216, 217, 230, 230, 238, 254], "q = (1/2, 0, 1/2)": [-135, 59, 66, 68, 80, 88, 98, 107, 112, 115, 138, 139, 148, 157, 167, 204, 211, 214, 214, 220, 225, 233, 250, 257], "q = (1/2, 1/2, 0)": [57, 75, 80, 89, 90, 109, 112, 112, 142, 152, 153, 154, 170, 175, 179, 202, 202, 204, 206, 208, 220, 251, 254, 257]}, "dispersion_cm-1": {"(ζ, 0, 0)": {"ζ = 0": [-136, 0, 0, 0, 53, 71, 76, 79, 100, 104, 114, 114, 129, 130, 155, 199, 209, 221, 222, 223, 224, 225, 225, 267], "ζ = 1/4*": [-135, 32, 33, 68, 70, 84, 88, 98, 109, 110, 120, 135, 142, 143, 162, 197, 212, 212, 223, 224, 224, 226, 237, 262], "ζ = 1/2*": [-134, 56, 58, 68, 80, 81, 92, 108, 109, 119, 134, 149, 150, 166, 168, 199, 203, 215, 218, 224, 225, 233, 251, 253], "ζ = 3/4*": [-134, -47, 58, 65, 71, 73, 76, 89, 92, 107, 116, 122, 134, 147, 159, 202, 203, 212, 216, 220, 227, 229, 250, 258], "ζ = 1": [-135, -135, 56, 56, 58, 58, 65, 77, 77, 80, 94, 126, 126, 133, 153, 209, 209, 216, 216, 217, 230, 230, 238, 254]}, "(ζ, ζ, 0)": {"ζ = 0": [-136, 0, 0, 0, 53, 71, 76, 79, 100, 104, 114, 114, 129, 130, 155, 199, 209, 221, 222, 223, 224, 225, 225, 267], "ζ = 1/8*": [-121, 23, 38, 49, 66, 67, 84, 97, 102, 111, 115, 119, 134, 135, 159, 198, 209, 216, 221, 223, 224, 225, 234, 265], "ζ = 1/4*": [-71, 46, 63, 73, 75, 98, 102, 108, 115, 116, 127, 138, 149, 153, 162, 196, 208, 210, 216, 216, 223, 235, 245, 262], "ζ = 3/8*": [55, 58, 70, 79, 101, 104, 109, 114, 130, 134, 147, 157, 164, 167, 172, 198, 205, 207, 207, 211, 221, 245, 254, 258], "ζ = 1/2": [57, 75, 80, 89, 90, 109, 112, 112, 142, 152, 153, 154, 170, 175, 179, 202, 202, 204, 206, 208, 220, 251, 254, 257]}, "(0, 0, ζ)": {"ζ = 0": [-136, -136, 0, 0, 0, 76, 76, 94, 100, 100, 114, 114, 130, 130, 199, 203, 209, 209, 222, 222, 223, 225, 225, 286], "ζ = 1/4*": [-136, -136, 16, 16, 38, 75, 75, 92, 95, 95, 117, 117, 124, 132, 183, 209, 209, 212, 221, 221, 222, 227, 227, 284], "ζ = 1/2*": [-136, -136, 32, 32, 66, 71, 71, 87, 87, 93, 108, 122, 122, 135, 163, 209, 209, 219, 219, 220, 220, 229, 229, 276], "ζ = 3/4*": [-135, -135, 45, 45, 66, 66, 68, 80, 80, 89, 100, 125, 125, 128, 156, 209, 209, 217, 217, 218, 229, 230, 230, 264], "ζ = 1": [-135, -135, 56, 56, 58, 58, 65, 77, 77, 80, 94, 126, 126, 133, 153, 209, 209, 216, 216, 217, 230, 230, 238, 254]}}, "density_of_states": {"bin_width_cm-1": 20, "percent_of_modes": [0, 1, 5, 9, 10, 12, 8, 9, 5, 3, 18, 8, 6, 2, 0], "percent_imaginary": 4.2}, "mean_frequency_cm-1": null, "zero_point_energy_meV_per_atom": null, "vibrational_entropy_J_per_K_mol_atoms": null, "isochoric_heat_capacity_J_per_K_mol_atoms": null}, "ground_state": {"method": "r²SCAN+rVV10", "program": "our DFT code", "energy_above_hull_meV_per_atom": 32, "magnetic_order": "none"}, "notes_on_the_results": {"notes": ["For the interpolation, each force constant, apart from the dipoles' part, which is summed by Ewald's method, is shared among its pair's periodic images, with weights that fall as the seventh power of their distance, and the shares are then adjusted to meet Born and Huang's conditions of rotational invariance and zero stress. That leaves the modes at the superlattice's own wavevectors as they were calculated.", "There are imaginary modes at 3 of the 4 wavevectors that were calculated. The lowest calculated mode is 136i cm⁻¹ at Γ. It has 78% of its kinetic energy on S and 22% on Sn, and moves the atoms mostly perpendicular to c. S moves furthest. So the crystal would distort at 0 K, unless zero-point motion prevents it. Heat can make such a structure stable, which harmonic phonons can't show.", "The sums over the modes don't count as values, since they need every mode to be real. With every imaginary mode, which is 4.2% of all, taken as a real one of the same size, the sums over the zone give a mean frequency of 151 cm⁻¹, a zero-point energy of 28.2 meV per atom, and at 298 K an entropy of 36.1 and a heat capacity of 23.7 J/(K·mol of atoms).", "The dispersion's lines are in the reciprocal axes of the conventional cell, and run from Γ up to the wave that doubles the primitive cell. A point with * is interpolated, which is least sure for the lowest branches, and can make a real mode imaginary, or an imaginary one real. At ζ = 0 the longitudinal modes have their shift for that direction."]}, "run_times": {"this_property": ["Our DFT code, r²SCAN+rVV10 single point (8 atoms, 128 k-points): 13 s on 4 vCPUs (AMD EPYC).", "Our DFT code, r²SCAN+rVV10 single point, 26 runs: from 6 s (8 atoms, 128 k-points) to 21 s (16 atoms, 64 k-points) on 16 vCPUs, summing to 5.4 min.", "Our DFT code, r²SCAN DFPT permittivity and Born charges with their ground state (8 atoms, 147 k-points, 588-point k-mesh for the density and further k-points of its own for the field's response): 27 s on 16 vCPUs (AMD EPYC).", "phonopy, phonon spectrum and thermal properties from given force constants (8 atoms): 2 s on 4 vCPUs (AMD EPYC).", "phonopy, phonon spectrum and thermal properties from given force constants (8 atoms): 6 s on 1 vCPU (Intel Xeon).", "phonopy, phonon density of states from given force constants (8 atoms): 2 s on 1 vCPU (Intel Xeon).", "phonopy, phonon dispersion from given force constants (8 atoms): 1 s on 1 vCPU (Intel Xeon).", "Together these used 94 vCPU-minutes."]}}